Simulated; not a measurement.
{"formula": "Zn2Te3O8", "space_group": "C2/c", "property": "relaxed structure and ground state", "method": {"name": "PBE+D3", "program": "dft", "in_general": "The crystal is relaxed with density functional theory in a plane-wave PAW code, using PBE+D3, with spin. That is PBE, a GGA functional, with the D3(BJ) correction for dispersion forces. DFT starts from a learned potential's guess (PET-MAD or PET-OMat) where that lies near the starting structure, and from the starting structure too where the guess goes far. A few collinear magnetic orders are tried wherever a moment survives, and the relaxation keeps the starting symmetry unless such an order lowers it. All this is at 0 K, for perfectly ordered crystals, without zero-point energy, spin–orbit coupling or a Hubbard U."}, "structure": {"cell": {"a": 12.641, "b": 5.227, "c": 11.825, "beta": 99.68}, "sites": [["Zn", "8f", 0.2287, 0.2136, 0.3434], ["Te", "4e", 0, 0.8537, 0.25], ["Te", "8f", 0.135, 0.1999, 0.0517], ["O", "8f", 0.0821, 0.0792, 0.3569], ["O", "8f", 0.1125, 0.1161, 0.6378], ["O", "8f", 0.1932, 0.3842, 0.1876], ["O", "8f", 0.233, 0.5182, 0.4621]], "relaxed_in": "PBE+D3", "starting_structure": "a measured one from the Crystallography Open Database", "before_relaxation": {"space_group": "C2/c", "cell": {"a": 12.71, "b": 5.21, "c": 11.82, "beta": 100}, "sites": [["Zn", "8f", 0.228, 0.2112, 0.3455], ["Te", "4e", 0, 0.8615, 0.25], ["Te", "8f", 0.1368, 0.196, 0.0544], ["O", "8f", 0.0788, 0.072, 0.356], ["O", "8f", 0.112, 0.12, 0.638], ["O", "8f", 0.197, 0.376, 0.1883], ["O", "8f", 0.239, 0.5, 0.465]]}}, "values": {"volume_Å3_per_atom": 14.81, "density_g_per_cm3": 5.53, "formation_energy_eV_per_atom": -1.176, "band_gap_eV": 3.26, "least_direct_gap_eV": 3.28, "magnetic_order": "none"}, "measured": ["Measured at an unlisted temperature: a = 12.710 Å, b = 5.210 Å, c = 11.820 Å and β = 100.00° (Naturwissenschaften 53, 273, 1966; COD 1528555). The relaxed volume is 0.1% smaller. In the measured cell, the relaxed fractional coordinates put every atom within 0.13 Å of its measured place."], "notes_on_the_results": {"notes": ["Relaxed Zn₂Te₃O₈: space group C2/c, 26 atoms in the primitive cell, 14.81 Å³ per atom, 5.53 g/cm³", "Neighbours: Zn has 6 O (5 at 2.01 to 2.17 and 1 at 2.57 Å) [ZnO₆ octahedron, uneven bonds, angles 73 to 104°]. Te1 has 4 O (2 at 1.90 and 2 at 2.11 Å). Te2 has 4 O (3 at 1.91 to 1.99 and 1 at 2.30 Å). O1 has 1 Te at 1.90 Å and 1 Zn at 2.01 Å (Te–O–Zn 125°). O2 has 2 Te at 1.99 and 2.11 Å and 1 Zn at 2.17 Å. O3 has 1 Te at 1.91 Å and 2 Zn at 2.03 and 2.05 Å. O4 has 2 Te at 1.95 and 2.30 Å and 2 Zn at 2.12 and 2.57 Å. The shortest Zn–Zn distance is 3.52 Å.", "Formation energy: −1.176 eV per atom, from hcp Zn (space group P6_3/mmc), trigonal Te (space group P3_121) and O₂ molecules.", "Magnetism: no moments survive from a start with parallel spins.", "Band gap (PBE+D3): 3.26 eV, indirect, from a point near k = (1, 0.21, 0) to a point near k = (0.61, 0.39, −0.41). The least direct gap is 3.28 eV, at a point near k = (0.71, 0.35, −0.3). Here k is in the reciprocal axes of the conventional cell."]}, "run_times": {"this_calculation": ["PBE+D3 single point (26 atoms, 24 k-points, spin-polarised): 29 s on 4 vCPUs (Intel Xeon).", "PBE+D3 single point (26 atoms, 98 k-points): 6 s on 16 vCPUs (AMD EPYC).", "PBE+D3 relaxation (26 atoms, 24 k-points, 9 steps): 7 s on 16 vCPUs (AMD EPYC).", "PBE+D3 single point with band energies, 2 runs (26 atoms, 24 k-points): 7 s (bands at 49 k-points) and 20 s (bands at 64 k-points) on 16 vCPUs.", "PBE+D3 single point with band energies (26 atoms, 24 k-points, bands at 30 k-points): 12 s on 4 vCPUs (AMD EPYC).", "s-dftd3, D3 dispersion energies at several volumes (26 atoms): 2 s on 4 vCPUs (Intel Xeon).", "Together these used 14 vCPU-minutes."]}}